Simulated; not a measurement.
{"formula": "Al2CS", "space_group": "I-42d", "property": "point defect", "of": {"defect": "S on C's site"}, "method": {"name": "r²SCAN supercell at one k-point, searched from several starting structures in PBEsol, corrected for its size, and set against HSE06's band edges", "program": "VASP 6.6.1, with our DFT code for the band edges and the permittivity, and pydefect 0.10.1 for the correction", "known_error": "This sort of defect wasn't checked systematically, but donors' levels deeper than 0.1 eV were 0.4 eV from measured ones on average, and anion vacancies' 0.6 eV; formation energies were 0.5 eV off for Schottky and Frenkel pairs, nearly all in halides, and a like calculation of neutral oxygen vacancies was 0.8 eV off."}, "notes": ["Charges from +2 to 0 were calculated, in a supercell of 64 atoms whose images lie 10.0 Å apart. There, at one mean-value k-point, away from Γ, VASP relaxed ten defect structures with PBEsol, and then, with r²SCAN, the best at each charge that the defect held. A relaxation stops, often at its first step in the second functional, once it is predicted to gain under 4 meV more in the first or 8 meV in the second, and that gain is counted. One that runs out of steps may have up to 50 meV left. The size correction (after Kumagai and Oba) uses a static permittivity of 8.9 to 10.4 by axis.", "Aligned by the mean electrostatic potential, HSE06's valence-band top lies 0.47 eV below r²SCAN's, and its conduction-band bottom 0.01 eV below r²SCAN's, whose gap is 2.07 eV with the supercell's settings. Unless it is said below, a deep level stays put while those edges move, so its depth changes by that edge's shift.", "The remaining notes are on the crystal's structure and ground state.", "The gap in r²SCAN is typically 20 to 30% too narrow, by our tests."], "caution": "Some of these results are doubtful; see the notes after them.", "values": {"host_band_gap_eV": 2.52, "stable_charges": [2, 1, 0], "further_charges_may_be_stable": true, "transition_levels": [{"charges": "+2/+1", "above_valence_band_eV": 2.34, "below_conduction_band_eV": 0.18, "kind": "shallow donor"}, {"charges": "+1/0", "above_valence_band_eV": 2.48, "below_conduction_band_eV": 0.05, "kind": "shallow donor"}], "formation_energy_with_fermi_level_at_valence_band_top_eV": {"+2": -2.81, "+1": -0.46, "0": 2.01}, "formation_energy_with_fermi_level_in_mid_gap_eV": -0.28, "growth_for_these_energies": {"favours_the_defect": "most", "chemical_potentials_from_elements_at_0_K_eV": {"S": -2.24, "C": -0.64}, "in_equilibrium_with": ["elemental Al", "solid Al₄CS₄ from our own calculations"]}, "opposite_growth": {"chemical_potentials_from_elements_at_0_K_eV": {"S": -2.1, "C": 0.0}, "in_equilibrium_with": ["elemental C", "solid Al₄C₃ from the Materials Project"], "adds_to_formation_energy_eV": 0.5}}, "structure": {"cell": {"a": 5.015, "c": 9.68}, "sites": [["Al", "8d", 0.1762, 0.25, 0.125], ["C", "4a", 0, 0, 0], ["S", "4b", 0, 0, 0.5]], "relaxed_in": "r²SCAN", "starting_structure": "a calculated one from the Open Quantum Materials Database"}, "ground_state": {"method": "r²SCAN", "program": "our DFT code", "energy_above_hull_meV_per_atom": 0, "magnetic_order": "none"}, "notes_on_the_results": {"notes": ["The level (+2/+1) is shallow: no deeper state of its electron was found by a search that began in PBEsol, and a hydrogen-like model with a calculated band mass of 0.33 free-electron masses binds it by roughly 0.18 eV. The level (+1/0) is shallow: no deeper state of its electron was found by a search that began in PBEsol, and a hydrogen-like model with a calculated band mass of 0.33 free-electron masses binds it by roughly 0.046 eV.", "At a charge of +2, it has 4 Al at 2.32 Å, where C had 4 Al at 1.95 Å.", "No run was made at a negative charge, since the search stops where PBEsol shows no level of the defect's own for more electrons, so such a state isn't ruled out.", "With the Fermi level less than 1.40 eV above the valence-band top its energy is below zero, so it would form until it had pushed the Fermi level back.", "Only the nearest neighbours are listed, so longer bonds may be left out. HSE06 often makes so wide a gap too narrow, by a few tenths of an eV or, in the widest, by over 2 eV, so levels may lie further from one edge or both than is given, and one just inside the true gap may be missed. The edges' error also passes into the formation energies of charged states, and of those with a shallow or localised carrier."]}, "run_times": {"this_property": ["Our DFT code, r²SCAN single point (8 atoms, 75 k-points): 3 s on 4 vCPUs (AMD EPYC 9R45).", "Our DFT code, HSE06 single point with band energies (8 atoms, 75 k-points, bands at 2 k-points): 16 s on 16 vCPUs (Intel Xeon).", "Our DFT code, r²SCAN single point with band energies (8 atoms, 147 k-points, bands at 4 k-points): 3 s on 4 vCPUs (AMD EPYC 9R45).", "Our DFT code, r²SCAN DFPT Γ-point phonons, permittivity and Born charges with their ground state (8 atoms, 128 k-points, further k-points of its own for the field's response): 12 s on 16 vCPUs (Intel Xeon).", "pydefect, finite-size charge corrections, 6 runs: 2 to 3 s each on 4 vCPUs, summing to 16 s.", "Its runs, timed or not, include those on the perfect crystal, and any on an element, but not those behind its hull of competing phases."]}}